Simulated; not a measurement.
{"formula": "Fe2MnGa", "space_group": "Immm", "property": "Bader charges", "method": {"name": "r²SCAN, with Bader's analysis of the density", "program": "our DFT code", "known_error": "In our tests on over 100 crystals, our DFT code's and VASP's mean charges of an element differed by 0.01 e in the median, and by about 0.3 e at most, in perchlorates, where our DFT code's match a calculation with all the electrons."}, "notes": ["A Bader charge is not an oxidation state: in a salt it's usually smaller, and in an alloy it also counts how the atoms share the space.", "Our own script averages the atoms' charges, and gives any maximum of the density on a bond between two like atoms of a non-metal or metalloid to those atoms.", "Electrons between the atoms, as in an electride, count as an atom's unless the density has a maximum there.", "The remaining notes are on the crystal's structure and ground state.", "r²SCAN puts the magnetic metals Cr, Fe and Co too low in energy beside many of their compounds, so one that has been made can seem unstable, most of all where that element is among its competing phases.", "r²SCAN can give a metal moments that are too large, or that the real one lacks, and can choose the wrong order."], "caution": "The crystal's structure or ground state is in some doubt; see the notes after the results.", "structure": {"cell": {"a": 3.186, "b": 3.972, "c": 8.094}, "sites": [["Fe", "4i", 0, 0, 0.2513], ["Mn", "2b", 0, 0.5, 0.5], ["Ga", "2d", 0.5, 0, 0.5]], "relaxed_in": "r²SCAN", "starting_structure": "a calculated one from the Alexandria database"}, "values": {"mean_charges_e": {"Fe": -0.02, "Mn": 0.28, "Ga": -0.25}, "mean_basin_volumes_Å3": {"Fe": 12.6, "Mn": 11.9, "Ga": 14.1}}, "ground_state": {"method": "r²SCAN", "program": "our DFT code", "energy_above_hull_meV_per_atom": 78, "magnetic_order": "ferromagnetic", "kind_of_order_is_decided_in_this_method": false}, "notes_on_the_results": {"notes": ["The remaining notes are on the crystal's structure and ground state.", "The crystal's relaxation began in space group C2/m with 4 atoms in the primitive cell, and ended within 0.03 Å of the higher symmetry of space group Immm.", "The magnetic order is undecided, since the lowest states are too close to rank with confidence."]}, "run_times": {"this_property": ["Our DFT code, r²SCAN single point with Bader charges (4 atoms, 4,320 k-points, spin-polarised): 20 s on 16 vCPUs (AMD EPYC)."]}}